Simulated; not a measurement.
{"formula": "In4As3P", "space_group": "Pmm2", "property": "point defect", "of": {"defect": "In vacancy", "site": ["In", "1a", 0, 0, 0]}, "method": {"name": "HSE06 supercell at one k-point, with the atoms held where r²SCAN+rVV10 left them after a search in PBEsol, and corrected for its size", "program": "VASP 6.6.1, with our DFT code for the band gap and the permittivities, our DFT code for the step to the valence-band top, and pydefect 0.10.1 for the correction", "known_error": "This sort of defect wasn't checked systematically, but donors' levels deeper than 0.1 eV were 0.3 eV from measured ones on average, and anion vacancies' 0.5 eV. Any check of this hybrid's levels against measurement, here or in the notes, used r²SCAN's step from the supercell's highest filled level to the valence-band top. None was repeated with the hybrid's own step, which is used here. That step is calculated in our DFT code, and is taken to be the same in VASP."}, "notes": ["A shallow level's depth isn't the hybrid's own, since the model takes its mass and permittivity from the study in r²SCAN."], "caution": "Some of these results are doubtful; see the notes after them.", "structure": {"cell": {"a": 4.264, "b": 8.531, "c": 6.032}, "sites": [["In", "1a", 0, 0, 0], ["In", "1b", 0, 0.5, 0.0151], ["In", "2h", 0.5, 0.2559, 0.4998], ["As", "1c", 0.5, 0, 0.2544], ["As", "2g", 0, 0.2536, 0.7538], ["P", "1d", 0.5, 0.5, 0.2532]], "relaxed_in": "r²SCAN+rVV10", "starting_structure": "a calculated one from the Materials Project"}, "values": {"host_band_gap_eV": 0.64, "stable_charges": [3, 1, 0], "transition_levels": [{"charges": "+3/+1", "above_valence_band_eV": 0.17, "below_conduction_band_eV": 0.46}, {"charges": "+1/0", "above_valence_band_eV": 0.64, "below_conduction_band_eV": 0.0, "kind": "shallow donor"}]}, "ground_state": {"method": "r²SCAN+rVV10", "program": "our DFT code", "energy_above_hull_meV_per_atom": 2, "magnetic_order": "none"}, "notes_on_the_results": {"notes": ["Charges from +3 to −3 were calculated, in a supercell of 48 atoms whose images lie 10.4 Å apart. There, at one mean-value k-point, away from Γ, VASP relaxed about 42 defect structures with PBEsol, and then, with r²SCAN+rVV10, the best at each charge that the defect held. A relaxation stops, often at its first step in the second functional, once it is predicted to gain under 4 meV more in the first or 8 meV in the second, and that gain is counted. One that runs out of steps may have up to 50 meV left. The size correction (after Kumagai and Oba) uses a static permittivity of 13.7 to 14.4 by axis, from our DFT code's perturbation theory with r²SCAN. That functional gives this crystal a direct gap of only 0.36 eV, so the permittivity is a rough one, from a coarse k-mesh that avoids the points of high symmetry. Of three sites it is on the one that is lowest at a charge of −3, by 0.15 and 0.26 eV in PBEsol. Its other charges were started only there, and on another site its levels may differ.", "VASP then ran HSE06 on seven of the defect's structures and on the perfect cell, with the atoms held. Those are the states that were stable in r²SCAN or might become so, and the hybrid hasn't tested any other charge. The valence-band top is the perfect cell's highest level, moved by HSE06's own step from its k-point to the true top, and the gap of 0.6 eV is HSE06's by our DFT code. The step from the perfect cell's highest filled level to the valence-band top is 0.50 eV, by two HSE06 runs in our DFT code on r²SCAN+rVV10's structures: the perfect supercell at its one k-point, and the crystal's own cell on a k-mesh. Having only one k-point shifts that level, usually downwards through the exact exchange, and counting the step from it cancels that error.", "As the Fermi level rises through the gap, the defect's charge goes from +3 to +1, then 0. (+3/+1) lies 0.17 eV above the valence-band top and 0.46 eV below the conduction-band bottom. It takes more than one electron at once (negative U), and there the charge +2 lies 0.26 eV higher. (+1/0) is shallow: no deeper state of its electron was found, and a hydrogen-like model with a calculated band mass of 0.057 free-electron masses binds it by under 0.01 eV. No negative state was found to be stable in the gap (though the crossing (+1/−3) lies only 0.03 eV inside the conduction band).", "At a charge of +1, one As atom nearby moves 2.5 Å, into the empty site, and then has 3 As at 2.50 Å. At a charge of +3, one As atom nearby moves 2.5 Å, into the empty site, and then has 3 As at 2.49 Å.", "Where this defect's charge is −1, an atom has left its site, or a carrier lies some way off, so the defect has no clear centre. The size correction's point charge is then put at whichever of several places, among the defect's parts, makes the correction largest. One point charge describes so extended a defect only roughly, so that energy and its levels are less sure.", "At a charge of −1 or above, the vacancy's holes can bond the anions around it in many ways. So further starting structures brought those anions together, or moved one towards the empty site. The most promising new structures, if any, were also relaxed in r²SCAN+rVV10, and count where it finds them clearly lower. A still lower one isn't ruled out. That near the valence-band top, and at so high a charge, (+3/+1) may not lie in the gap at all, given the error of the correction for the cell's size.", "At a charge of +1 and +3 it has in effect become As on In's site beside a vacancy of As. No barrier to that change was calculated, so a plain vacancy may persist, with other levels. With so narrow a gap in r²SCAN the bands are far from parabolic, so the band mass is rough, and so is a shallow level's depth. Only the nearest neighbours are listed, so longer bonds may be left out.", "Any figure here that rests on the energy at a charge of +2 may be only rough. The size correction takes the defect for one point charge, which fits at least one of its states there poorly.", "The remaining notes are on the crystal's structure and ground state.", "In r²SCAN+rVV10, a gap as narrow as this crystal's is often half the real one, or less."]}, "run_times": {"this_property": ["Our DFT code, r²SCAN single point, 2 runs (8 atoms): 10 s (54 k-points) and 20 s (180 k-points) on 4 vCPUs (AMD EPYC).", "Our DFT code, r²SCAN single point with band energies (8 atoms, 108 k-points, bands at 135 k-points): 10 s on 16 vCPUs (AMD EPYC).", "Our DFT code, r²SCAN single point with band energies, 3 runs (8 atoms, 108 k-points): from 10 s (bands at 4 k-points) to 14 s (bands at 17 k-points) on 4 vCPUs (AMD EPYC), summing to 35 s.", "Our DFT code, HSE06 single point with band energies (8 atoms, 108 k-points, bands at 3 k-points): 2.3 min on 16 vCPUs (AMD EPYC).", "Our DFT code, r²SCAN DFPT permittivity and Born charges with their ground state (8 atoms, 54 k-points): 87 s on 16 vCPUs (AMD EPYC).", "Our DFT code, r²SCAN DFPT Γ-point phonons with their ground state (8 atoms, 54 k-points): 7.7 min on 16 vCPUs (AMD EPYC).", "pydefect, finite-size charge corrections, 50 runs: 1 to 5 s each on 4 vCPUs, summing to 2.0 min.", "Our DFT code, HSE06 single point of the perfect supercell for the step to the valence-band top (48 atoms, 1 k-point): 24 s on 16 vCPUs (Intel Xeon).", "Our DFT code, HSE06 single point with band edges for the step to the valence-band top (8 atoms, 72 k-points): 14 s on 16 vCPUs (Intel Xeon).", "Its runs, timed or not, include those on the perfect crystal, and the semilocal search for the defect's structures."]}}